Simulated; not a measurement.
{"formula": "Na3MnRh2Se6", "space_group": "C2/m", "property": "magnetic ground state among collinear orders", "method": {"name": "r²SCAN", "program": "dft", "known_error": "On metals of V to Ni other than oxides and halides in our tests, it told rightly whether a magnet has a net moment or is an antiferromagnet in 82 of 96, made strong magnets' net moments 14% too large on average, and gave moments to 13 of 22 that have no magnetic order. Its competing phases and elements may have used any of our builds. Put on one zero, their energies agreed within 0.13 meV per atom in nine of ten, but about one magnetic run in fifty ended in another state."}, "notes": ["The moments are spins alone, and a site's is that within a sphere whose radius is about 0.4 of its atom's shortest bond.", "A label such as Se2 counts that element's sites, in the structure's order.", "The polarisation is averaged over about 0.1 eV.", "Without a U, r²SCAN can turn an insulating sulfide or selenide with moments into a metal, as r²SCAN did GaV₄S₈ in our tests, though most such metals had no gap in HSE06 either.", "r²SCAN can give a metal moments that are too large, or that the real one lacks, and can choose the wrong order."], "caution": "Some of these results are doubtful; see the notes after them.", "values": {"magnetic_order": "ferromagnetic", "kind_of_order_is_decided_in_this_method": true, "net_moment_μB_per_formula_unit": 4.0, "magnetisation_T": 0.19, "site_moments_μB": {"Mn": 3.95, "Se2": -0.04}, "spin_polarisation_at_fermi_level_percent": 100, "whole_band_gap_of_the_insulating_spin_eV": 1.17, "list_of_orders": [{"order": "parallel spins", "energy_meV_per_magnetic_atom": 0}, {"order": "spins opposed in half of the Mn–Mn pairs at 6.53 Å and all at 7.06 Å", "energy_meV_per_magnetic_atom": 6.8}, {"order": "spins opposed in all of the Mn–Mn pairs at 6.53 Å and none at 7.06 Å", "energy_meV_per_magnetic_atom": 10.2}, {"order": "spins opposed in 1/4 of the Mn–Mn pairs at 6.53 Å and none at 7.06 Å", "energy_meV_per_magnetic_atom": 16.0}]}, "structure": {"cell": {"a": 6.562, "b": 11.3, "c": 7.058, "beta": 108.44}, "sites": [["Na", "2a", 0, 0, 0], ["Na", "4g", 0, 0.3354, 0], ["Mn", "2d", 0, 0.5, 0.5], ["Rh", "4h", 0, 0.1667, 0.5], ["Se", "4i", 0.22, 0, 0.7025], ["Se", "8j", 0.2374, 0.3301, 0.6951]], "relaxed_in": "r²SCAN", "starting_structure": "a calculated one from the Alexandria database"}, "ground_state": {"method": "r²SCAN", "program": "dft", "energy_above_hull_meV_per_atom": 33}, "notes_on_the_results": {"notes": ["By their coarse meshes of k-points, the list's energies can be several meV off.", "This is the lowest state found from seven collinear starts. The list's distances and energies, per Mn, are from rougher runs with fewer k-points, on the structure relaxed from parallel spins. With the full k-points, and relaxed only where that promised a gain, the best other state lies 7.2 meV per Mn higher. The list leaves out further states, from +21 up.", "The ground state's Fermi level lies about 0.5 eV below a gap of about 0.3 eV, with 1 hole between them for every 12 atoms. It is a half-metal, with its gap in the minority spin."]}}